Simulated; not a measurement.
{"formula": "Ba8RhPtAu2", "space_group": "P2/m", "property": "orbital make-up of the electronic states", "method": {"name": "r²SCAN, with Löwdin's projections of the states", "program": "our DFT code", "known_error": "In our tests on 61 crystals, our DFT code and VASP agreed within 0.05 eV on a centre and 1 point on a share nine times in ten, but another choice of orbitals often changes a share by 10 to 60% of itself, and typically moves a centre by 0.1 eV, or by 0.3 for an early metal's d and 0.7 for a metal's p."}, "notes": ["Our DFT code projects the states on free atoms' orbitals, made orthogonal by Löwdin's method, and our own script averages over energy, so counts and shares are approximate.", "A shell's centre is the mean energy of the middle 80% of its filled states, over all its element's atoms, and its marks are the means around their 10% and 90% points. Its count includes its share of the bonds, so a formally empty shell has one too.", "Energies are from the Fermi level, and states are counted down to −12 eV, or −17 for Ba 5p. A shell may have gaps between its marks, so its centre is a mean and needn't be a level. Weight in a distant band can pull a mark far out, and the centre too.", "Densities of states are of both spins, and are converged to about 5%, except beside narrow peaks and in dips. Those at the Fermi level are averaged over about 0.1 eV, so beside a steep edge they take in its tail.", "The rest of the states lies in shells that aren't named, such as most elements' outer s, or in no orbital, as between the atoms. Most metals' empty p shells aren't projected on, so their neighbours' counts and shares take in part of that weight.", "The empty d shell of Ba is projected on for the shares, and not for the counts.", "The d shell of Ba is wide enough to take in part of the neighbours' states, so its weight at the Fermi level can be too high.", "These states are calculated without spin–orbit coupling, which would split Au 5d, Ba 5p and Pt 5d."], "structure": {"cell": {"a": 7.583, "b": 9.415, "c": 7.659, "beta": 90.56}, "sites": [["Ba", "2m", 0.2714, 0, 0.2973], ["Ba", "2n", 0.2789, 0.5, 0.3038], ["Ba", "4o", 0.2031, 0.2449, 0.8201], ["Rh", "1a", 0, 0, 0], ["Pt", "1b", 0, 0.5, 0], ["Au", "2l", 0.5, 0.2479, 0.5]], "relaxed_in": "r²SCAN", "starting_structure": "a calculated one from the Alexandria database"}, "values": {"filled_shells": {"Ba 5p": {"electrons_per_atom": 6.0, "centre_eV": -14.32, "lower_mark_eV": -14.6, "upper_mark_eV": -14.1}, "Rh 4d": {"electrons_per_atom": 9.1, "centre_eV": -1.78, "lower_mark_eV": -1.9, "upper_mark_eV": -1.6}, "Pt 5d": {"electrons_per_atom": 9.5, "centre_eV": -2.98, "lower_mark_eV": -3.1, "upper_mark_eV": -2.9}, "Au 5d": {"electrons_per_atom": 9.9, "centre_eV": -4.84, "lower_mark_eV": -4.9, "upper_mark_eV": -4.8}}, "states_at_the_fermi_level_per_eV_per_atom": 0.47, "mean_states_per_eV_per_atom_in_ranges_from_the_fermi_level": {"−1.5 to 0 eV": 0.5, "−0.3 to 0 eV": 0.37, "0 to 0.3 eV": 0.6, "0 to 1.5 eV": 1.31}, "shares_at_the_fermi_level_percent": {"Ba 5d": 65, "Rh 4d": 2, "Pt 5d": 1, "Au 5d": 1, "the rest": 31}, "states_at_the_fermi_level_per_eV_per_atom_of_its_element": {"Ba 5d": 0.47, "Rh 4d": 0.12, "Pt 5d": 0.046, "Au 5d": 0.015}}, "ground_state": {"method": "r²SCAN", "program": "our DFT code", "energy_above_hull_meV_per_atom": 0, "magnetic_order": "none"}, "notes_on_the_results": {"notes": ["Within 1.5 eV of the Fermi level the density of states, per eV and atom and averaged over about 0.1 eV, is highest (2.00) at +1.00 eV. Unaveraged, it is under 0.002, as in a gap or a very light band, from about −1.49 to −1.24 eV."]}, "run_times": {"this_property": ["Our DFT code, r²SCAN single point with density of states, 2 runs (12 atoms, 100 k-points, 567-point k-mesh for the density of states): 68 to 82 s each on 16 vCPUs (AMD EPYC).", "Of these, the runs added for the analysis of the shells (methods run: r²SCAN) used 22 vCPU-minutes.", "Of these, the runs added for the analysis of the Fermi level (methods run: r²SCAN) used 18 vCPU-minutes.", "A calculation may also rest on runs that weren't added for it."]}}